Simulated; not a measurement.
{"formula": "TaVIrPt", "space_group": "Pmmm", "property": "magnetic moments under pressure", "method": {"name": "r²SCAN, from cells of slightly less and more volume with the shape and atoms relaxed, at 0 K", "program": "dft", "known_error": "In our tests of r²SCAN on three strongly magnetic metals, the net moment's fall with pressure was within 12% of the measured one in two of them, but three times too small in YFe₂, and in 29 crystals whose d ln m/d ln V was 1 or more, another meta-GGA found no magnetic order in half, and typically differed by a factor of two in the rest."}, "notes": ["The values leave out spin–orbit coupling."], "caution": "The crystal's structure or ground state is in some doubt; see the notes after the results.", "values": {"log_moment_slope_with_log_volume": 3.54, "hydrostatic_bulk_modulus_GPa": 257}, "structure": {"cell": {"a": 3.902, "b": 3.88, "c": 3.975}, "sites": [["Ta", "1a", 0, 0, 0], ["V", "1d", 0.5, 0, 0.5], ["Ir", "1f", 0.5, 0.5, 0], ["Pt", "1g", 0, 0.5, 0.5]], "relaxed_in": "r²SCAN", "starting_structure": "a calculated one from the Alexandria database"}, "ground_state": {"method": "r²SCAN", "program": "dft", "energy_above_hull_meV_per_atom": 25, "magnetic_order": "antiferromagnetic"}, "notes_on_the_results": {"notes": ["With 2% less and more volume (steps of 0.02 in ln V), and the shape and atoms relaxed, in the same magnetic order, the pressure changes by +5.38 and −4.91 GPa, which is a bulk modulus of 257 GPa. Each 1% of volume changes a by 0.32%, b by 0.25% and c by 0.43%.", "The integral of the spin density's size, which is 0.43 μB per atom, changes by −7.47% when squeezed and by +6.69% when stretched, so d ln m/d ln V is 3.54.", "The remaining notes are on the crystal's structure and ground state.", "Only some starts reach its moments, and DFT often gives such a metal moments that the real one lacks, so this one's may not be real."]}, "run_times": {"this_property": ["r²SCAN relaxation in a fixed cell, 6 runs (8 atoms, 800 k-points, spin-polarised, 1 step): 18 to 34 s each on 16 vCPUs (Intel Xeon), summing to 2.7 min."]}}